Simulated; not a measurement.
{"formula": "CuZn2F6", "space_group": "P2_1/c", "property": "phonon spectrum", "method": {"name": "harmonic phonons by finite displacements in r²SCAN", "program": "The DFT code for the forces and phonopy 4.13 for the interpolation, with our own scripts for the force constants and sums", "known_error": "In our tests of r²SCAN on magnetic insulators, mostly with a U, the highest optical frequency at Γ, without any longitudinal shift, was typically 1% from the measured one and at worst 35% (17 crystals), and the entropy, which lacks the spins' part, up to 22% too low (4)."}, "notes": ["The force constants are from frozen waves at 8 distinct wavevectors, on a superlattice that is at least 9 Å across.", "The LO–TO splitting is from Born charges and ε∞ found by perturbation theory with PBEsol+U, on the crystal as relaxed in PBEsol+U, with a U of 7 eV on Cu, so the longitudinal modes and the highest frequency are less sure than the rest.", "The optical frequencies at Γ are without the shift of the longitudinal modes.", "On a superlattice under 10 Å across the displacements may be off by 5% or more, since it has few of the long waves on which they rest.", "The sums over the modes are given whether or not the crystal survives to each temperature, and leave out anharmonicity, thermal expansion and the spins' part.", "An instability between the calculated wavevectors could be missed, as could a weak one to a uniform strain.", "The Debye temperature is that of a Debye spectrum with the same mean frequency, and can lie far from the usual one, which rests on the sound waves.", "The dispersion's lines are in the reciprocal axes of the conventional cell, and run from Γ up to the wave that doubles the primitive cell. A point with * is interpolated, which is least sure for the lowest branches, and can make a real mode imaginary. At ζ = 0 the longitudinal modes have their shift for that direction. On a superlattice under 10 Å across, a low mode with * can be off by half or more, as one was in our test of HfVGe.", "Wavevectors q are in the reciprocal axes of the conventional cell.", "The remaining notes are on the crystal's structure and ground state.", "r²SCAN can choose the wrong magnetic order, or give one to a crystal that really has none."], "caution": "The crystal's structure or ground state is in some doubt; see the notes after the results.", "structure": {"cell": {"a": 5.208, "b": 4.753, "c": 10.024, "beta": 118.42}, "sites": [["Cu", "2a", 0, 0, 0], ["Zn", "4e", 0.3185, 0.0273, 0.8117], ["F", "4e", 0.0019, 0.2094, 0.1712], ["F", "4e", 0.3229, 0.1893, 0.0042], ["F", "4e", 0.3514, 0.733, 0.1705]], "relaxed_in": "r²SCAN", "starting_structure": "a calculated one from the Alexandria database"}, "values": {"has_imaginary_modes": false, "highest_frequency_cm-1": 539, "optical_frequencies_at_gamma_cm-1": [56, 99, 99, 101, 119, 129, 131, 136, 143, 151, 155, 158, 161, 164, 178, 179, 189, 194, 205, 207, 217, 221, 221, 228, 231, 244, 244, 245, 257, 284, 290, 295, 298, 311, 316, 326, 348, 356, 372, 379, 413, 418, 419, 432, 447, 455, 462, 481, 486, 497, 519], "highest_longitudinal_frequency_at_gamma_cm-1": 539, "frequencies_at_zone_boundary_cm-1": {"q = (0, 0, 1/2)": [32, 32, 51, 51, 89, 89, 110, 110, 128, 128, 147, 147, 153, 153, 162, 162, 169, 169, 188, 188, 199, 199, 219, 219, 229, 229, 232, 232, 241, 241, 259, 259, 280, 280, 301, 301, 322, 322, 341, 341, 374, 374, 411, 411, 419, 419, 446, 446, 458, 458, 485, 485, 521, 521], "q = (0, 1/2, 1/2)": [47, 47, 72, 72, 114, 114, 116, 116, 134, 134, 134, 134, 144, 144, 167, 167, 170, 170, 180, 180, 199, 199, 207, 207, 220, 220, 231, 231, 257, 257, 259, 259, 272, 272, 288, 288, 321, 321, 324, 324, 355, 355, 402, 402, 428, 428, 463, 463, 480, 480, 493, 493, 495, 495], "q = (0, 1/2, 0)": [65, 65, 74, 74, 94, 94, 117, 117, 125, 125, 134, 134, 148, 148, 159, 159, 175, 175, 192, 192, 194, 194, 206, 206, 216, 216, 231, 231, 255, 255, 265, 265, 268, 268, 295, 295, 306, 306, 333, 333, 356, 356, 400, 400, 432, 432, 462, 462, 473, 473, 490, 490, 503, 503], "q = (1/2, 0, 1/2)": [68, 68, 70, 70, 102, 102, 121, 121, 124, 124, 132, 132, 138, 138, 145, 145, 165, 165, 188, 188, 199, 199, 212, 212, 216, 216, 230, 230, 242, 242, 255, 255, 288, 288, 311, 311, 328, 328, 337, 337, 360, 360, 394, 394, 414, 414, 448, 448, 478, 478, 488, 488, 532, 532], "q = (1/2, 0, 0)": [71, 77, 94, 94, 100, 104, 108, 116, 116, 118, 122, 125, 132, 147, 151, 159, 159, 175, 182, 187, 192, 206, 216, 219, 221, 226, 228, 230, 236, 240, 243, 280, 288, 299, 302, 308, 320, 322, 334, 339, 355, 364, 368, 405, 420, 425, 444, 458, 463, 476, 484, 502, 520, 538], "q = (1/2, 1/2, 0)": [73, 73, 89, 89, 92, 92, 106, 106, 124, 124, 130, 130, 148, 148, 157, 157, 168, 168, 170, 170, 188, 188, 202, 202, 222, 222, 238, 238, 257, 257, 263, 263, 280, 280, 302, 302, 331, 331, 346, 346, 363, 363, 379, 379, 421, 421, 457, 457, 475, 475, 485, 485, 509, 509], "q = (1/2, 1/2, 1/2)": [83, 83, 94, 94, 97, 97, 105, 105, 105, 105, 135, 135, 145, 145, 159, 159, 167, 167, 169, 169, 183, 183, 204, 204, 222, 222, 239, 239, 255, 255, 260, 260, 288, 288, 303, 303, 333, 333, 343, 343, 363, 363, 372, 372, 428, 428, 464, 464, 465, 465, 484, 484, 511, 511]}, "dispersion_cm-1": {"(ζ, 0, 0)": {"ζ = 0": [0, 0, 0, 56, 99, 99, 101, 119, 129, 131, 136, 143, 152, 155, 158, 161, 164, 178, 179, 193, 198, 205, 207, 221, 221, 227, 228, 231, 244, 245, 257, 266, 284, 295, 298, 311, 316, 326, 332, 356, 362, 372, 379, 413, 418, 419, 447, 455, 461, 462, 486, 495, 519, 523], "ζ = 1/4*": [45, 50, 72, 84, 84, 98, 106, 117, 121, 125, 128, 142, 143, 154, 155, 155, 165, 167, 191, 191, 196, 203, 206, 217, 218, 222, 228, 237, 243, 245, 249, 276, 290, 298, 305, 310, 315, 316, 328, 348, 359, 371, 372, 409, 416, 423, 444, 457, 464, 473, 481, 498, 521, 530], "ζ = 1/2": [71, 77, 94, 94, 100, 104, 108, 116, 116, 118, 122, 125, 132, 147, 151, 159, 159, 175, 182, 187, 192, 206, 216, 219, 221, 226, 228, 230, 236, 240, 243, 280, 288, 299, 302, 308, 320, 322, 334, 339, 355, 364, 368, 405, 420, 425, 444, 458, 463, 476, 484, 502, 520, 538]}, "(0, ζ, 0)": {"ζ = 0": [0, 0, 0, 56, 99, 99, 102, 119, 129, 136, 138, 147, 151, 155, 161, 164, 164, 179, 186, 189, 194, 205, 207, 217, 221, 221, 231, 231, 244, 244, 257, 267, 284, 290, 295, 300, 311, 316, 328, 348, 356, 372, 388, 413, 419, 432, 444, 455, 462, 481, 486, 497, 501, 519], "ζ = 1/4*": [33, 44, 59, 70, 95, 98, 109, 112, 131, 133, 139, 144, 148, 154, 154, 165, 167, 184, 186, 187, 190, 200, 203, 210, 220, 220, 227, 240, 247, 255, 256, 266, 276, 281, 295, 299, 304, 312, 328, 346, 353, 365, 393, 407, 424, 434, 455, 459, 462, 480, 488, 493, 501, 512], "ζ = 1/2": [65, 65, 74, 74, 94, 94, 117, 117, 125, 125, 134, 134, 148, 148, 159, 159, 175, 175, 192, 192, 194, 194, 206, 206, 216, 216, 231, 231, 255, 255, 265, 265, 268, 268, 295, 295, 306, 306, 333, 333, 356, 356, 400, 400, 432, 432, 462, 462, 473, 473, 490, 490, 503, 503]}, "(0, 0, ζ)": {"ζ = 0": [0, 0, 0, 56, 99, 99, 101, 119, 129, 131, 136, 143, 152, 155, 158, 161, 164, 178, 179, 191, 195, 205, 207, 220, 221, 228, 231, 234, 244, 245, 257, 267, 284, 295, 297, 298, 316, 321, 326, 356, 372, 379, 411, 413, 418, 419, 442, 447, 455, 462, 483, 486, 519, 522], "ζ = 1/4*": [18, 21, 46, 52, 74, 103, 115, 121, 124, 129, 138, 146, 148, 151, 161, 162, 172, 177, 187, 189, 190, 202, 204, 224, 225, 229, 231, 235, 242, 251, 255, 264, 274, 290, 300, 300, 321, 325, 325, 352, 373, 377, 411, 412, 419, 419, 443, 447, 456, 461, 484, 486, 520, 522], "ζ = 1/2": [32, 32, 51, 51, 89, 89, 110, 110, 128, 128, 147, 147, 153, 153, 162, 162, 169, 169, 188, 188, 199, 199, 219, 219, 229, 229, 232, 232, 241, 241, 259, 259, 280, 280, 301, 301, 322, 322, 341, 341, 374, 374, 411, 411, 419, 419, 446, 446, 458, 458, 485, 485, 521, 521]}}, "density_of_states": {"bin_width_cm-1": 40, "percent_of_modes": [1, 5, 9, 14, 11, 12, 8, 9, 7, 5, 5, 8, 6, 1]}, "mean_frequency_cm-1": 258, "mean_frequency_by_element_cm-1": {"Cu": 214, "Zn": 185, "F": 290}, "debye_temperature_of_the_mean_frequency_K": 496, "widest_gap_cm-1": 0, "zero_point_energy_meV_per_atom": 48.0, "vibrational_free_energy_meV_per_atom": {"50 K": 48, "100 K": 46, "200 K": 33, "298 K": 11, "600 K": -95, "1000 K": -294}, "vibrational_entropy_J_per_K_mol_atoms": {"50 K": 1.9, "100 K": 6.9, "200 K": 17.1, "298 K": 25.2, "600 K": 41.2, "1000 K": 53.7}, "isochoric_heat_capacity_J_per_K_mol_atoms": {"50 K": 4.1, "100 K": 10.8, "200 K": 18.5, "298 K": 21.5, "600 K": 24.0, "1000 K": 24.6}, "isochoric_specific_heat_at_298_K_J_per_g_K": 0.627, "mean_on_site_force_constant_N_per_m": {"Cu": 244, "Zn": 171, "F": 113}, "rms_displacement_along_one_axis_at_298_K_Å": {"Cu": 0.098, "Zn": 0.097, "F": 0.115}, "rms_displacement_along_one_axis_at_0_K_Å": {"Cu": 0.044, "Zn": 0.044, "F": 0.064}, "rms_displacement_by_axis_at_298_K_Å": {"Cu": {"a": 0.082, "b": 0.116, "c": 0.09}, "Zn": {"a": 0.088, "b": 0.106, "c": 0.093}, "F": {"a": 0.106, "b": 0.122, "c": 0.113}}}, "ground_state": {"method": "r²SCAN", "program": "dft", "energy_above_hull_meV_per_atom": 43, "magnetic_order": "ferromagnetic", "kind_of_order_is_decided_in_this_method": false}, "notes_on_the_results": {"notes": ["The zone's boundary is listed only where a wave doubles the cell. The softest mode there has 51% of its kinetic energy on Zn, 35% on F and 14% on Cu.", "The spectrum has no gap wider than 6 cm⁻¹.", "The forces are those of its calculated ferromagnetic order at 0 K.", "The remaining notes are on the crystal's structure and ground state.", "Another structure of this formula, one from Alexandria in space group P4_2/mnm, lies 23 meV per atom below the crystal.", "The magnetic order is undecided, since the lowest states are too close to rank with confidence.", "Without a U, the gap in r²SCAN of a compound with moments on an open d shell can be several times too narrow."]}, "run_times": {"this_property": ["r²SCAN single point, 132 runs (spin-polarised): from 16 s (18 atoms, 128 k-points) to 1.7 min (36 atoms, 64 k-points) on 16 vCPUs, summing to 1.9 h.", "PBEsol+U single point, 4 runs (18 atoms, spin-polarised): from 10 s (24 k-points, light settings) to 17 s (48 k-points) on 4 vCPUs (AMD EPYC), summing to 52 s.", "PBEsol+U single point (18 atoms, 168 k-points, spin-polarised): 17 s on 16 vCPUs (AMD EPYC).", "PBEsol+U search for the lowest filling of the orbitals, 2 runs (18 atoms, 12 k-points, spin-polarised, light settings): 9 to 51 s each on 4 vCPUs (AMD EPYC).", "PBEsol+U relaxation (18 atoms, 48 k-points, spin-polarised, 6 steps): 19 s on 16 vCPUs (AMD EPYC).", "PBEsol+U single point with band energies, 3 runs (18 atoms, 168 k-points, spin-polarised): from 15 s (bands at 32 k-points) to 21 s (bands at 114 k-points) on 16 vCPUs (AMD EPYC), summing to 51 s.", "PBEsol+U DFPT permittivity and Born charges with their ground state (18 atoms, 64 k-points, further k-points of its own for the field's response, spin-polarised): 48 s on 16 vCPUs (AMD EPYC).", "phonopy, phonon spectrum and thermal properties from given force constants (18 atoms): 14 s on 4 vCPUs (Intel Xeon).", "phonopy, phonon density of states from given force constants (18 atoms): 5 s on 4 vCPUs (Intel Xeon).", "phonopy, phonon dispersion from given force constants (18 atoms): 2 s on 4 vCPUs (Intel Xeon).", "Together these used 31 vCPU-hours."]}}